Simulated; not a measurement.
{"formula": "FeNi3Pd", "space_group": "P-1", "property": "plasma frequency and Fermi velocity", "method": {"name": "r²SCAN", "program": "The DFT code and BoltzTraP2 26.3.1", "known_error": "In our tests on 28 metals, its plasma frequencies missed the measured ones by 13% in the median and were mostly too high, most of all in the magnets Fe and FeSn, at 1.7 and 2.6 times the measured."}, "notes": ["BoltzTraP2 interpolated the bands from 14501 irreducible k-points. The sums over the Fermi surface are at 300 K, without spin–orbit coupling. The plasma frequency is Drude's, unscreened. All electrons are taken to have one mean free path λ, which isn't calculated. Correlations that make electrons heavier are left out.", "These are the figures of the magnetic order that is given, and can change much with that order.", "The remaining notes are on the crystal's structure and ground state.", "r²SCAN puts the magnetic metals Cr, Fe and Co too low in energy beside many of their compounds, so one that has been made can seem unstable, most of all where that element is among its competing phases.", "r²SCAN can give a metal moments that are too large, or that the real one lacks, and can choose the wrong order."], "structure": {"cell": {"a": 4.411, "b": 5.165, "c": 5.653, "alpha": 76.83, "beta": 75.74, "gamma": 73.37}, "sites": [["Fe", "2i", 0.2189, 0.2931, 0.587], ["Ni", "2i", 0.199, 0.7982, 0.5913], ["Ni", "2i", 0.4038, 0.5944, 0.2103], ["Ni", "2i", 0.4064, 0.0942, 0.2101], ["Pd", "1a", 0, 0, 0], ["Pd", "1c", 0, 0.5, 0]], "relaxed_in": "r²SCAN", "starting_structure": "a calculated one from the Alexandria database"}, "values": {"plasma_frequency_eV": 5.57, "rms_fermi_velocity_1e5_m_per_s": 4.59, "resistivity_times_mean_free_path_1e-16_ohm_m2": 10.6, "lowest_plasma_frequency_eV": 5.37, "highest_plasma_frequency_eV": 5.78, "resistivity_times_mean_free_path_along_best_axis_1e-16_ohm_m2": 9.07, "resistivity_times_mean_free_path_along_worst_axis_1e-16_ohm_m2": 12.2, "spin_polarisation_of_current_percent": 75}, "ground_state": {"method": "r²SCAN", "program": "dft", "energy_above_hull_meV_per_atom": 73, "magnetic_order": "ferromagnetic"}, "notes_on_the_results": {"notes": ["The plasma frequency is 5.78 eV at 5° from b, 5.55 at 10° from the normal to the bc plane and 5.37 at 3° from the normal to the ab plane, with a root mean square of 5.57.", "The resistivity times λ is 9.07 × 10⁻¹⁶ Ω m² at 11° from b, 11.0 at 26° from a and 12.2 at 18° from the normal to the ab plane, with a harmonic mean of 10.6.", "The mean plasma frequency is 5.21 eV for the majority spin and 1.95 eV for the minority spin, which add in squares. In these sums the two spins have 0.14 and 0.53 states per eV and atom, with root-mean-square velocities of 9.45 and 1.80 × 10⁵ m/s. With one relaxation time, the current's spin polarisation is 75%, in favour of the majority spin."]}, "run_times": {"this_property": ["r²SCAN single point with band energies, 73 runs (10 atoms, 704 k-points, spin-polarised): from 36 s (bands at 336 k-points) to 2.5 min (bands at 372 k-points) on 16 vCPUs, summing to 81 min.", "BoltzTraP2, band interpolation and Boltzmann transport, 3 runs (10 atoms): from 36 s (16 bands, 902 irreducible k-points) to 62 s (16 bands, 2,354 irreducible k-points) on 4 vCPUs (Intel Xeon), summing to 2.3 min.", "BoltzTraP2, band interpolation and Boltzmann transport, 2 runs (10 atoms, 16 bands): 2.5 min (6,902 irreducible k-points) and 13 min (14,501 irreducible k-points) on 32 vCPUs (Intel Xeon).", "Together these used 30 vCPU-hours."]}}